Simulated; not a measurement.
{"formula": "MnH2CPO6", "space_group": "C2/m", "property": "pair of antisites", "of": {"defect": "C and O on each other's sites", "ends_as": "another defect, in which an exchanged atom lies far from the site that it was given", "charge": 0}, "method": {"name": "r²SCAN+U (U = 1.7 eV on Mn) supercell, relaxed in a fixed cell", "program": "dft", "known_error": "It wasn't checked against measurement; in our tests larger cells changed it by up to 0.52 eV, and may change it by more where the two atoms aren't neighbours or leave their sites."}, "notes": ["Two nearby atoms of unlike elements, from among C and O, were exchanged in an antiferromagnetic supercell of 88 atoms that repeats every 10.4 Å, and all atoms were relaxed in the fixed cell.", "Only the neutral defect was calculated, though in a crystal with a gap a charged one may cost less.", "An element's sites are numbered in the order in which the structure lists them.", "The remaining notes are on the crystal's structure and ground state.", "In our tests on oxides of divalent Mn or Ni, the gap in r²SCAN with a U was mostly too narrow, by up to 1.8 eV.", "r²SCAN+U can choose the wrong magnetic order, or give one to a crystal that really has none."], "caution": "Some of these results are doubtful; see the notes after them.", "structure": {"cell": {"a": 5.999, "b": 15.053, "c": 5.517, "beta": 111.87}, "sites": [["Mn", "4g", 0, 0.1922, 0], ["H", "8j", 0.2213, 0.4049, 0.3228], ["C", "4i", 0.103, 0, 0.9478], ["P", "4h", 0, 0.329, 0.5], ["O", "8j", 0.1114, 0.2758, 0.7503], ["O", "8j", 0.1787, 0.0744, 0.9106], ["O", "8j", 0.2084, 0.39, 0.4926]], "relaxed_in": "r²SCAN+U (U = 1.7 eV on Mn)", "starting_structure": "a measured one from the Crystallography Open Database"}, "values": {"energy_to_exchange_two_nearby_atoms_eV": 4.9}, "ground_state": {"method": "r²SCAN+U", "program": "dft", "energy_above_hull_meV_per_atom": 25, "magnetic_order": "antiferromagnetic"}, "notes_on_the_results": {"notes": ["The cheapest pair is C–O2 (1.25 Å), whose exchange takes 4.90 eV.", "The exchanged O ends 1.4 Å and the exchanged C ends 1.0 Å from the site that it was given, so the energy is that of what the swap turns into, and not of a plain pair of antisites. The distances that shorten by 0.4 Å or more, to under 3.6 Å, are 1 H–O from 1.64 to 0.98 Å, 1 Mn–O from 3.95 to 2.20 Å, 1 Mn–Mn from 3.47 to 3.06 Å, 1 H–Mn from 3.21 to 2.51 Å, 1 H–Mn from 3.66 to 2.67 Å, 1 O–P from 3.43 to 2.89 Å and 63 more, which may include new bonds. In all, 3 H, 3 O and 1 C move by 0.9 to 1.5 Å.", "The crystal's gap in r²SCAN+U is 3.31 eV, and the swap leaves 3.0 electrons in it, about 0.5 eV above the valence band (from 0.3 to 0.8 eV in this cell). Further filled levels lie up to about 0.1 eV above the valence band.", "With a U, electrons can settle in several states. Those beside the swap weren't fully searched, and no start moved an electron between atoms, so a lower state may have been missed.", "A learned potential (PET-OMat) gave DFT its first guess, and found no other low minimum by pushing the atoms around this pair, leaving aside any in which it goes back. Further pairs were relaxed only with that potential, which puts C–O1 (3.87 Å), C–O1 (4.34 Å), C–O3 (3.20 Å) and 3 more higher, though it can misrank them. The relaxation kept any symmetry that the pair has, which may be all that stops its atoms from going back."]}, "run_times": {"this_property": ["The learned potential PET-OMat, relaxations of a supercell with an antisite pair (88 atoms, 7 defect positions): 4.0 min on 16 vCPUs (Intel Xeon).", "r²SCAN+U relaxation in a fixed cell, 2 runs (88 atoms, 8 k-points, spin-polarised, 11 steps): 70 s to 2.5 min each on 16 vCPUs.", "r²SCAN+U single point, 3 runs (spin-polarised): from 7 s (44 atoms, 16 k-points) to 61 s (88 atoms, 24 k-points) on 16 vCPUs, summing to 80 s.", "Together these used 2.4 vCPU-hours.", "Its runs, timed or not, include those on the perfect crystal."]}}